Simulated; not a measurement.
{"formula": "LaAu3", "space_group": "Fm-3m", "property": "Mössbauer parameters", "of": {"nucleus": "197Au"}, "method": {"name": "r²SCAN", "program": "dft", "known_error": "In our tests on ten salts, and no alloy, its splittings missed the measured ones by 0.4 mm/s on average, and by as much where they were small."}, "notes": ["The line was fitted to shifts from −1.47 to +2.45 mm/s, so one outside that range may be further off.", "The values leave out spin–orbit coupling."], "caution": "The crystal's structure or ground state is in some doubt; see the notes after the results.", "values": {"sites": {"Au1": {"isomer_shift_mm_per_s": null, "quadrupole_splitting_mm_per_s": 0}, "Au2": {"isomer_shift_mm_per_s": null, "quadrupole_splitting_mm_per_s": 0}}}, "structure": {"cell": {"a": 7.102}, "sites": [["La", "4a", 0, 0, 0], ["Au", "4b", 0.5, 0.5, 0.5], ["Au", "8c", 0.25, 0.25, 0.25]], "relaxed_in": "r²SCAN", "starting_structure": "a calculated one from the Alexandria database"}, "ground_state": {"method": "r²SCAN", "program": "dft", "energy_above_hull_meV_per_atom": 69, "magnetic_order": "none"}, "notes_on_the_results": {"notes": ["The parameters are for atoms at rest. They are calculated with harder PAW data than usual. Velocities are for the γ ray of 77.3 keV. A site's number counts its element's sites in the structure's order.", "At Au1 the isomer shift comes out as +2.54 mm/s.", "At Au2 the isomer shift comes out as +6.45 mm/s.", "By Löwdin's projections, Au1's d orbitals hold 9.76 electrons; Au2's d orbitals hold 9.66 electrons. These counts move charge from anions to cations, so they compare only between sites with like neighbours, and to about 0.03 electron.", "The isomer shift is against a source in Pt, from the density at the nucleus by a straight line that is fitted to the measured shifts of 12 sites. It misses those by nearly a fifth of their range, so the shift isn't given as a value.", "The remaining notes are on the crystal's structure and ground state.", "The crystal lies 69 meV per atom above another structure of this formula, one from our own calculations in space group P2_1/m."]}, "run_times": {"this_property": ["r²SCAN single point with electric field gradients, 2 runs (4 atoms, 800 eV cutoff): 19 s (16×16×16 k-mesh) and 39 s (22×22×22 k-mesh) on 4 vCPUs (AMD EPYC).", "r²SCAN single point (4 atoms, 13×13×13 k-mesh): 6 s on 4 vCPUs (AMD EPYC).", "Together these used 4.3 vCPU-minutes."]}}